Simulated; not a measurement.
{"formula": "Sb2F7", "space_group": "P2_1/m", "property": "point defect", "of": {"defect": "O on F's site", "site": ["F", "2e", 0.8511, 0.25, 0.7868]}, "method": {"name": "r²SCAN+rVV10 supercell at one k-point, searched from several starting structures in PBEsol, corrected for its size, and set against HSE06's band edges", "program": "VASP 6.6.1, with our DFT code for the band edges and the permittivity, and pydefect 0.10.1 for the correction", "known_error": "Twenty-four acceptors' levels were 0.26 eV from measured ones on average, and mostly too deep; formation energies were 0.5 eV off for Schottky and Frenkel pairs, nearly all in halides, and a like calculation of neutral oxygen vacancies was 0.8 eV off."}, "notes": ["Only the nearest neighbours are listed, so longer bonds may be left out.", "The remaining notes are on the crystal's structure and ground state.", "The gap of a halide in r²SCAN+rVV10 is typically 25 to 35% too narrow, by our tests."], "caution": "Some of these results are doubtful; see the notes after them.", "values": {"stable_charges": null, "transition_levels": null, "formation_energy_with_fermi_level_at_valence_band_top_eV": null, "formation_energy_with_fermi_level_in_mid_gap_eV": null}, "structure": {"cell": {"a": 4.664, "b": 10.726, "c": 10.687, "beta": 95.44}, "sites": [["Sb", "2e", 0.0788, 0.25, 0.4776], ["Sb", "2e", 0.6478, 0.25, 0.0795], ["Sb", "4f", 0.3055, 0.5608, 0.2274], ["F", "2e", 0.3424, 0.25, 0.624], ["F", "2e", 0.3667, 0.25, 0.935], ["F", "2e", 0.8087, 0.25, 0.3344], ["F", "2e", 0.8511, 0.25, 0.7868], ["F", "4f", 0.0905, 0.0091, 0.7829], ["F", "4f", 0.1367, 0.6246, 0.4476], ["F", "4f", 0.2434, 0.5803, 0.0414], ["F", "4f", 0.2955, 0.1241, 0.4062], ["F", "4f", 0.367, 0.129, 0.1512]], "relaxed_in": "r²SCAN+rVV10", "starting_structure": "a calculated one from the Materials Project"}, "ground_state": {"method": "r²SCAN+rVV10", "program": "our DFT code", "energy_above_hull_meV_per_atom": 0, "magnetic_order": "none"}, "notes_on_the_results": {"notes": ["Charges from +3 to −1 were calculated, in a supercell of 108 atoms whose images lie 10.7 Å apart. There, at one mean-value k-point, away from Γ, VASP relaxed 19 defect structures with PBEsol, and then, with r²SCAN+rVV10, the best at each charge that the defect held. A relaxation stops, often at its first step in the second functional, once it is predicted to gain under 4 meV more in the first or 8 meV in the second, and that gain is counted. One that runs out of steps may have up to 50 meV left. The size correction (after Kumagai and Oba) uses a static permittivity of 5 to 45 by axis. Of three sites it is on the one that is lowest at a charge of −1, by 0.22 and 0.37 eV in PBEsol. Its other charges were started only there, and on another site its levels may differ. Of the nine sites that F has, only three were calculated.", "The band edges are HSE06's, by our DFT code, 5.3 eV apart. Aligned by the mean electrostatic potential, HSE06's valence-band top lies 0.54 eV below r²SCAN+rVV10's, and its conduction-band bottom 0.46 eV above r²SCAN+rVV10's, whose gap is 4.35 eV with the supercell's settings. These values leave out spin–orbit coupling, which hardly changes the ground state's gap. Unless it is said below, a deep level stays put while those edges move, so its depth changes by that edge's shift.", "The defect's levels aren't settled, since at a charge of +2 the whole cell rearranged. Started from the same rearrangement, the perfect supercell gains nothing that matters in PBEsol, so the rearrangement is the defect's own, and reaches too far for this cell.", "The study goes on without counting those runs of the defect, so none of the numbers below is settled. As the Fermi level rises through the gap, the defect's charge goes from +3 to +1, then −1. (+3/+1) lies 1.19 eV above the valence-band top and 4.16 eV below the conduction-band bottom. It takes more than one electron at once (negative U), and there the charge +2 lies 1.11 eV higher. (+1/−1) lies 1.68 eV above the valence-band top and 3.67 eV below the conduction-band bottom. It takes more than one electron at once (negative U), and there the charge 0 lies 0.35 eV higher. A missing state could only deepen the acceptor level.", "At a charge of −1, it has 2 Sb at 1.94 Å, where F had 2 Sb at 2.16 Å. At a charge of +1, it has 2 Sb at 1.87 to 2.03 Å, where F had 2 Sb at 2.16 Å, and one F atom has moved 1.6 Å towards the defect's site. At a charge of +3, it has 2 Sb at 1.91 Å, where F had 2 Sb at 2.16 Å, and lies 0.4 Å off the site, and 2 F atoms have moved 1.5 Å towards the defect's site.", "Formation energy, not settled: 0.48 eV with the Fermi level in mid-gap (−2.59 eV at the valence-band top and −2.19 eV at the conduction-band bottom), under the conditions of growth that favour the defect most, with chemical potentials, counted from the elements at 0 K, of −1.10 eV for O and −2.52 eV for F, in equilibrium with O₂ gas at 1000 K and 1 bar and solid SbO₂ from the Materials Project. Where the energy is below zero, the defect would form until it had moved the Fermi level.", "At a charge of 0 the defect can capture an electron from the conduction-band bottom, which frees 4.02 eV. Its luminescence isn't settled, since its levels aren't, so these numbers are only for information. The atoms then move, by 3.7 amu^½ Å in mass-weighted distance, and give 1.11 eV to phonons, so the emission peaks at 2.91 eV. Of that relaxation, 0.54 eV is the correction for the cell's size, mostly for the ions' polarisation beyond it. The motion and its forces are only those within the cell. By the forces that set off that motion, the phonons' mean energy is 51 meV, and so the Huang–Rhys factor is 22. That makes the band 0.56 eV wide at half its height in the cold, and 0.64 eV at 300 K. The two states' parabolas cross 1.9 eV up, which is the classical barrier to capture without light. Any error in HSE06's gap passes into these energies. This capture is at the level (0/−1), 1.33 eV above the valence-band top and 4.02 eV below the conduction-band bottom. That isn't among the levels above, since the state at a charge of 0 misses being stable by 0.35 eV where it comes nearest. In that state, with one unpaired electron and 58% of the atoms' spin on one O, it has 2 Sb at 2.04 Å, where F had 2 Sb at 2.16 Å.", "At a charge of +2 at least one starting structure didn't settle, or rearranged the whole cell, and is left out.", "These further numbers aren't settled. Another state at a charge of +2 isn't counted, since the whole cell rearranged. If it is counted, then by r²SCAN+rVV10's own states, at +3, +2, +1, 0 and −1, the uncounted state at a charge of +2 misses being stable by 0.22 eV."]}, "run_times": {"this_property": ["Our DFT code, r²SCAN single point, 2 runs (36 atoms): 13 s (20 k-points) and 61 s (72 k-points) on 4 vCPUs.", "Our DFT code, r²SCAN single point with band energies (36 atoms, 20 k-points, bands at 75 k-points): 3 s on one H100 GPU.", "Our DFT code, r²SCAN single point with band energies, 2 runs (36 atoms): 31 s (20 k-points, bands at 10 k-points) and 81 s (48 k-points, bands at 4 k-points) on 4 vCPUs.", "Our DFT code, HSE06 single point (36 atoms, 12 k-points): 99 s on 16 vCPUs (AMD EPYC).", "Our DFT code, r²SCAN DFPT Γ-point phonons, permittivity and Born charges with their ground state (36 atoms, 20 k-points, further k-points of its own for the field's response): 93 s on 16 vCPUs (AMD EPYC).", "pydefect, finite-size charge corrections, 23 runs: 2 to 7 s each on 4 vCPUs, summing to 79 s.", "Its runs, timed or not, include those on the perfect crystal, and any on an element, but not those behind its hull of competing phases."]}}